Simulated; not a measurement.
{"formula": "InSeS", "space_group": "P2_1/c", "property": "infrared spectrum", "method": {"name": "r²SCAN+rVV10, from the harmonic vibrations at Γ and the Born charges, with the response to a field in r²SCAN", "program": "dft", "known_error": "In our tests of r²SCAN on 200 measured infrared and Raman lines of 41 crystals, half of the frequencies were within 1.6% and nine in ten within 7%, soft ones worst, but no intensity was compared with a measurement."}, "notes": ["By symmetry, the optical modes are 9Ag + 9Bg, seen in Raman spectra alone; and 8Au + 7Bu, seen in infrared spectra alone.", "Only a few kinds of bond are examined in naming a mode's motion, so it may also stretch others.", "The lines are at their harmonic, transverse frequencies. Stability away from Γ wasn't calculated. Intensities are areas, averaged over directions and for a mole of the formula as it's written. A relative one has the largest as 100, and is null where symmetry forbids the line. Brackets give the direction of the field that is absorbed. Only the main shares of the kinetic energy are given.", "The remaining notes are on the crystal's structure and ground state.", "The gap in r²SCAN+rVV10 is typically 20 to 30% too narrow, by our tests."], "values": {"infrared_active_lines": 15, "strongest_line_cm-1": 257, "its_intensity_km_per_mol": 334, "total_intensity_km_per_mol": 902, "highest_polar_longitudinal_frequency_cm-1": 325, "lines": [{"frequency_cm-1": 44, "symmetry": "Au (∥ b)", "relative_intensity": 0, "raman_active": false, "kinetic_energy": "In 54%, Se 38%"}, {"frequency_cm-1": 52, "symmetry": "Ag", "relative_intensity": null, "raman_active": true, "kinetic_energy": "In 67%, Se 26%"}, {"frequency_cm-1": 53, "symmetry": "Bg", "relative_intensity": null, "raman_active": true, "kinetic_energy": "In 60%, Se 27%"}, {"frequency_cm-1": 60, "symmetry": "Au (∥ b)", "relative_intensity": 0, "raman_active": false, "kinetic_energy": "In 57%, Se 38%"}, {"frequency_cm-1": 70, "symmetry": "Ag", "relative_intensity": null, "raman_active": true, "kinetic_energy": "In 88%"}, {"frequency_cm-1": 79, "symmetry": "Bg", "relative_intensity": null, "raman_active": true, "kinetic_energy": "In 80%, S 17%"}, {"frequency_cm-1": 81, "symmetry": "Bu (⊥ b)", "relative_intensity": 1, "raman_active": false, "kinetic_energy": "Se 84%"}, {"frequency_cm-1": 94, "symmetry": "Au (∥ b)", "relative_intensity": 8, "raman_active": false, "kinetic_energy": "Se 63%, In 34%"}, {"frequency_cm-1": 107, "symmetry": "Bu (⊥ b)", "relative_intensity": 5, "raman_active": false, "kinetic_energy": "In 60%, S 24%, Se 17%"}, {"frequency_cm-1": 110, "symmetry": "Ag", "relative_intensity": null, "raman_active": true, "kinetic_energy": "In 66%, Se 22%"}, {"frequency_cm-1": 123, "symmetry": "Bu (⊥ b)", "relative_intensity": 9, "raman_active": false, "kinetic_energy": "Se 61%, In 28%"}, {"frequency_cm-1": 127, "symmetry": "Bg", "relative_intensity": null, "raman_active": true, "kinetic_energy": "In 53%, Se 27%, S 20%"}, {"frequency_cm-1": 134, "symmetry": "Au (∥ b)", "relative_intensity": 1, "raman_active": false, "kinetic_energy": "Se 53%, In 29%, S 18%"}, {"frequency_cm-1": 145, "symmetry": "Ag", "relative_intensity": null, "raman_active": true, "kinetic_energy": "Se 71%, In 27%"}, {"frequency_cm-1": 152, "symmetry": "Bg", "relative_intensity": null, "raman_active": true, "kinetic_energy": "Se 67%, S 18%"}, {"frequency_cm-1": 165, "symmetry": "Au (∥ b)", "relative_intensity": 0, "raman_active": false, "kinetic_energy": "Se 46%, S 28%, In 26%"}, {"frequency_cm-1": 168, "symmetry": "Ag", "relative_intensity": null, "raman_active": true, "kinetic_energy": "S 84%"}, {"frequency_cm-1": 175, "symmetry": "Bu (⊥ b)", "relative_intensity": 25, "raman_active": false, "kinetic_energy": "Se 58%, In 41%"}, {"frequency_cm-1": 184, "symmetry": "Bg", "relative_intensity": null, "raman_active": true, "kinetic_energy": "Se 64%, In 22%"}, {"frequency_cm-1": 187, "symmetry": "Ag", "relative_intensity": null, "raman_active": true, "kinetic_energy": "Se 60%, In 21%, S 19%"}, {"frequency_cm-1": 188, "symmetry": "Au (∥ b)", "relative_intensity": 5, "raman_active": false, "kinetic_energy": "S 51%, In 25%, Se 24%"}, {"frequency_cm-1": 199, "symmetry": "Bu (⊥ b)", "relative_intensity": 10, "raman_active": false, "kinetic_energy": "S 74%, In 20%", "motion": "stretches In–S"}, {"frequency_cm-1": 222, "symmetry": "Bg", "relative_intensity": null, "raman_active": true, "kinetic_energy": "In 60%, S 29%", "motion": "stretches In–S"}, {"frequency_cm-1": 252, "symmetry": "Bu (⊥ b)", "relative_intensity": 57, "raman_active": false, "kinetic_energy": "S 84%", "motion": "stretches In–S"}, {"frequency_cm-1": 254, "symmetry": "Ag", "relative_intensity": null, "raman_active": true, "kinetic_energy": "S 69%, In 22%", "motion": "stretches In–S"}, {"frequency_cm-1": 257, "symmetry": "Au (∥ b)", "relative_intensity": 100, "raman_active": false, "kinetic_energy": "S 82%, In 16%", "motion": "stretches In–S"}, {"frequency_cm-1": 261, "symmetry": "Bg", "relative_intensity": null, "raman_active": true, "kinetic_energy": "Se 98%", "motion": "stretches Se–Se"}, {"frequency_cm-1": 263, "symmetry": "Ag", "relative_intensity": null, "raman_active": true, "kinetic_energy": "Se 94%", "motion": "stretches Se–Se"}, {"frequency_cm-1": 271, "symmetry": "Bu (⊥ b)", "relative_intensity": 43, "raman_active": false, "kinetic_energy": "S 76%, In 23%", "motion": "stretches In–S"}, {"frequency_cm-1": 286, "symmetry": "Bg", "relative_intensity": null, "raman_active": true, "kinetic_energy": "S 95%", "motion": "stretches In–S"}, {"frequency_cm-1": 310, "symmetry": "Au (∥ b)", "relative_intensity": 5, "raman_active": false, "kinetic_energy": "S 91%", "motion": "stretches In–S"}, {"frequency_cm-1": 334, "symmetry": "Ag", "relative_intensity": null, "raman_active": true, "kinetic_energy": "S 92%", "motion": "stretches In–S"}, {"frequency_cm-1": 345, "symmetry": "Bg", "relative_intensity": null, "raman_active": true, "kinetic_energy": "S 94%", "motion": "stretches In–S"}]}, "structure": {"cell": {"a": 5.402, "b": 8.576, "c": 6.69, "beta": 91.77}, "sites": [["In", "4e", 0.0271, 0.0781, 0.2452], ["Se", "4e", 0.3508, 0.5966, 0.5383], ["S", "4e", 0.1678, 0.1604, 0.5877]], "relaxed_in": "r²SCAN+rVV10", "starting_structure": "a calculated one from the Alexandria database"}, "ground_state": {"method": "r²SCAN+rVV10", "program": "dft", "energy_above_hull_meV_per_atom": 94, "magnetic_order": "none"}, "notes_on_the_results": {"notes": ["The Born charges, as means over directions and each element's atoms, are 3.33 for In, −0.95 for Se and −2.38 for S. A line's dipole needn't follow from the mean Born charges, since their principal values run from 2.50 to 3.99 for In, from −1.25 to −0.52 for Se and from −3.00 to −1.44 for S."]}, "run_times": {"this_property": ["r²SCAN+rVV10 finite-difference Γ-point phonons with their ground state (12 atoms, 48 k-points): 73 s on 16 vCPUs (AMD EPYC).", "r²SCAN DFPT permittivity and Born charges with their ground state (12 atoms, 48 k-points, further k-points of its own for the field's response): 29 s on 16 vCPUs (AMD EPYC).", "Together these used 27 vCPU-minutes."]}}